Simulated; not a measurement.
{"formula": "KPH4", "space_group": "Cmcm", "property": "Bader charges", "method": {"name": "r²SCAN, with Bader's analysis of the density", "program": "our DFT code", "known_error": "In our tests on over 100 crystals, our DFT code's and VASP's mean charges of an element differed by 0.01 e in the median, and by about 0.3 e at most, in perchlorates, where our DFT code's match a calculation with all the electrons."}, "notes": ["Sites are numbered by element in the order of the structure's list, and are given only where an element's atoms differ by 0.05 e or more.", "A Bader charge is not an oxidation state: in a salt it's usually smaller, and in an alloy it also counts how the atoms share the space.", "Our own script averages the atoms' charges, and gives any maximum of the density on a bond between two like atoms of a non-metal or metalloid to those atoms.", "The remaining notes are on the crystal's structure and ground state.", "The gap in r²SCAN is typically 20 to 30% too narrow, by our tests."], "values": {"mean_charges_e": {"K": 0.84, "P": 0.31, "H": -0.29}, "charges_of_unlike_sites_e": {"H1": -0.02, "H2": -0.56}, "mean_basin_volumes_Å3": {"K": 23.8, "P": 34.0, "H": 11.1}}, "structure": {"cell": {"a": 6.237, "b": 9.731, "c": 6.735}, "sites": [["K", "4c", 0, 0.1917, 0.25], ["P", "4c", 0, 0.8157, 0.25], ["H", "8f", 0, 0.4671, 0.5287], ["H", "8g", 0.1652, 0.917, 0.25]], "relaxed_in": "r²SCAN", "starting_structure": "a calculated one from the Alexandria database"}, "ground_state": {"method": "r²SCAN", "program": "our DFT code", "energy_above_hull_meV_per_atom": 30, "magnetic_order": "none"}, "run_times": {"this_property": ["Our DFT code, r²SCAN single point with Bader charges (12 atoms, 192 k-points): 13 s on 4 vCPUs (Intel Xeon)."]}}